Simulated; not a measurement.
{"formula": "CeHBrCl", "space_group": "P6_3mc", "property": "magnetic ordering temperature, exchange couplings and magnons", "method": {"name": "r²SCAN+rVV10 fit to collinear orders' energies, with a classical Monte Carlo", "program": "The DFT code and UppASD 6.0.2", "known_error": "Our tests had too few crystals with such spins to give its error."}, "notes": ["The couplings are from the energies of collinear orders, with the relaxed crystal held. 12 runs were made, in cells of up to 32 atoms. The k-meshes have 32 to 64 points. The order's distortion, which is averaged out of the structure, is left out of these runs too. It lowers the calculated order, so the model can understate that order's stability and its ordering temperature.", "The Curie–Weiss temperature is much rougher than an ordering temperature, and can have the wrong sign where couplings compete.", "With the same couplings, quantum spins S would have mean-field and Curie–Weiss temperatures (S + 1)/S times as large as these classical ones.", "The remaining notes are on the crystal's structure and ground state.", "r²SCAN leaves the 4f electron of trivalent Ce at the Fermi level, which can make an insulator a metal. A partly filled 4f shell has several states in r²SCAN, and a calculation can end in one that is up to 0.1 eV per atom above the lowest.", "r²SCAN+rVV10 can choose the wrong magnetic order, or give one to a crystal that really has none."], "caution": "Some of these results are doubtful; see the notes after them.", "values": {"neel_temperature_K": null}, "structure": {"cell": {"a": 4.002, "c": 13.402}, "sites": [["Ce", "2a", 0, 0, 0], ["H", "2b", "1/3", "2/3", 0.0015], ["Br", "2b", "1/3", "2/3", 0.6465], ["Cl", "2b", "1/3", "2/3", 0.3697]], "relaxed_in": "r²SCAN+rVV10", "starting_structure": "a calculated one from the Open Quantum Materials Database"}, "ground_state": {"method": "r²SCAN+rVV10", "program": "dft", "energy_above_hull_meV_per_atom": 0, "magnetic_order": "antiferromagnetic", "kind_of_order_is_decided_in_this_method": false}, "notes_on_the_results": {"notes": ["These values belong to the calculated collinear order, which may well not be the real one, and another order would have others. With no atom moved, an order that alternates from cell to cell lies 41 meV per Ce lower than the order that the search found.", "The fit is too poor for any of the figures below to be given as a value. Such a misfit comes from couplings of more than two spins, from orbitals that are filled differently in different orders, or from longer couplings than could be fitted.", "They are fitted to E = −Σ J e·e over pairs of unit vectors, so a positive J favours parallel spins. There are 5 couplings, out to 8.0 Å, which take in those of longer bonds. Of the couplings, 3 are too small to tell from none, and taken as none. The fit misses the energies by 12 meV per spin, where those energies span 89 meV per spin. The spins are Ce 1.0 μB, by the orders' net moments. Spin–orbit coupling is left out, and the functional describes the f moments of Ce badly, so what follows may be far from the truth.", "The chief couplings in meV, each with the first atom's number of such neighbours: Ce–Ce −16.0 (6 at 4.00 Å), +24.6 (6 at 6.93 Å).", "All of one atom's couplings add up to: Ce +51.5 meV.", "Cooled in UppASD, the model ends in a spiral or canted state, 72 meV per spin below this order. That gain is 73.7% of the cooled state's energy. In that state the Ce–Ce pairs at 4.00 Å that are parallel in this order have a mean cosine of −0.50.", "In a classical Monte Carlo (UppASD) the cooled state orders at 429 K, against 757 K in mean field. That state isn't the collinear order that was calculated. In one direction its order has next to no stiffness, since its layers or chains are hardly coupled or since couplings cancel, and a lone layer or chain of such spins never quite orders. So the Monte Carlo's figure is only an estimate: the temperature at which the order spreads across the finite sample that was simulated, or across one of its layers. Whether and where the real crystal orders would depend on its anisotropy and on quantum fluctuations, which are left out. The Curie–Weiss temperature is +199 K for these classical spins.", "The remaining notes are on the crystal's structure and ground state.", "The magnetic order is undecided, since the states that were compared may fill their orbitals differently.", "Relaxing the crystal in its magnetic order failed or led to another order, so its structure is not its own minimum.", "A distortion to a lower symmetry strains the crystal by up to 0.4% and shifts atoms by up to 0.02 Å, which is averaged out in the structure that is given.", "Beside the open 4f shell of trivalent Ce, the gap in r²SCAN+rVV10 usually opens at the 4f levels, and one of this size was typically a third of HSE06's in our tests."]}, "run_times": {"this_property": ["r²SCAN+rVV10 single point, 12 runs (spin-polarised): from 63 s (16 atoms, 64 k-points) to 23 min (32 atoms, 36 k-points) on 16 vCPUs, summing to 90 min.", "UppASD, classical Heisenberg Monte Carlo temperature scan with the model's ground state (4 spins and 24 couplings per cell, supercells of some thousands of spins): 29 s on 16 vCPUs (Intel Xeon).", "Together these used 24 vCPU-hours."]}}